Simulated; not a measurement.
{"formula": "LiSrScF6", "space_group": "P-31c", "property": "relaxed structure and formation energy", "method": {"name": "r²SCAN", "program": "dft", "known_error": "On oxides and halides in our tests, it missed measured formation enthalpies by 0.07 eV per atom and volumes by 1% on average. Its competing phases and elements may have used any of our builds. Put on one zero, their energies agreed within 0.13 meV per atom in nine of ten, but about one magnetic run in fifty ended in another state."}, "notes": ["A learned potential took the relaxation's first steps, and DFT finished it. No distortion of lower symmetry was looked for, except any that an order of spins or orbitals brings, so the crystal may be unstable against one.", "The hull is built from a list of measured and predicted phases of these elements, in the same method. Most of those were relaxed by a learned potential and then loosely by DFT, which in a few left the potential's cell as it was.", "In our tests the cohesive energies of 22 transition metals missed by 0.4 eV per atom on average, and a compound carries its elements' errors in proportion.", "The formation energy is relative to bcc Li, fcc Sr (ferromagnetic in r²SCAN, unlike the real metal; the moments lower that metal by about 8 meV per Sr atom), hcp Sc (ferromagnetic in r²SCAN, unlike the real metal; the moments lower that metal by about 40 meV per Sc atom) and F₂ molecules.", "Our list of phases has no other structure of this formula, so none was compared.", "The gap of a halide in r²SCAN is typically 25 to 35% too narrow, by our tests."], "values": {"formation_energy_eV_per_atom": -4.0, "energy_above_hull_meV_per_atom": 28, "cohesive_energy_eV_per_atom": 5.41, "band_gap_eV": 7.99, "gap_is_direct": false, "least_direct_gap_eV": 8.0, "density_g_per_cm3": 3.33, "volume_Å3_per_atom": 14.07, "magnetic_order": "none", "dimensions_of_bonding": 3, "is_polar": false, "nearest_neighbours_Å": {"Sc–F": 2.01, "Li–F": 2.03, "Sr–F": 2.44}, "neighbours": {"Li": "6 F at 2.03 Å [LiF₆ octahedron, angles 82 to 94°]", "Sr": "6 F at 2.44 Å [SrF₆ octahedron, angles 86 to 94°]", "Sc": "6 F at 2.01 Å [ScF₆ octahedron, angles 83 to 94°]", "F": "1 Sc at 2.01 Å, 1 Li at 2.03 Å and 1 Sr at 2.44 Å"}, "shortest_distances_of_other_pairs_Å": {"Li–Sc": 3.05}, "lowest_mixture_of_other_formulas": [{"formula": "Sr2ScF7", "space_group": "P2_1/c", "share_of_atoms": 0.556, "formation_energy_eV_per_atom": -4.275, "structure_is_from": "the Materials Project"}, {"formula": "LiScF4", "space_group": "I4_1/a", "share_of_atoms": 0.333, "formation_energy_eV_per_atom": -3.904, "structure_is_from": "the Materials Project"}, {"formula": "LiF", "space_group": "Fm-3m", "share_of_atoms": 0.111, "formation_energy_eV_per_atom": -3.171, "structure_is_from": "the Materials Project"}], "energy_above_that_mixture_meV_per_atom": 28}, "structure": {"cell": {"a": 5.274, "c": 10.509}, "sites": [["Li", "2c", "1/3", "2/3", 0.25], ["Sr", "2b", 0, 0, 0], ["Sc", "2d", "2/3", "1/3", 0.25], ["F", "12i", 0.0024, 0.3653, 0.6432]], "relaxed_in": "r²SCAN", "before_relaxation": {"source": "a calculated one from the Alexandria database", "space_group": "P-31c", "cell": {"a": 5.371, "c": 10.558}, "sites": [["Li", "2c", "1/3", "2/3", 0.25], ["Sr", "2b", 0, 0, 0], ["Sc", "2d", "2/3", "1/3", 0.25], ["F", "12i", 0.006, 0.3656, 0.6428]]}}, "notes_on_the_results": {"notes": ["Through its 6 F, Li shares edges with 3 Sc, and corners with 6 Sr. Through its 6 F, Sr shares corners with 6 Li and 6 Sc. Through its 6 F, Sc shares edges with 3 Li, and corners with 6 Sr.", "No moments survive from a start with parallel spins.", "The band gap is indirect, from a point near k = (0.26, 0.18, 0.14) to a point near k = (0.37, 0.25, 0.42). At their nearest, the two edges' k-points lie 0.28 Å⁻¹ apart. The least direct gap lies at a point near k = (0.25, 0.25, 0.25). Here k is in the reciprocal axes of the conventional cell."]}, "run_times": {"relaxation_and_ground_state": ["The learned potential PET-MAD, first guess at the structure, which DFT may not use (18 atoms): 9 s on 4 vCPUs (AMD EPYC).", "r²SCAN single point, 2 runs (18 atoms): 15 s (48 k-points, spin-polarised) and 24 s (196 k-points) on 4 vCPUs (Intel Xeon).", "r²SCAN relaxation (18 atoms, 48 k-points, 5 steps): 20 s on 4 vCPUs (Intel Xeon).", "r²SCAN single point with band energies (18 atoms, 48 k-points, bands at 37 k-points): 19 s on 4 vCPUs (Intel Xeon).", "r²SCAN single point with band energies (18 atoms, 48 k-points, bands at 47 k-points): 4 s on 16 vCPUs (AMD EPYC).", "Together these used 6.9 vCPU-minutes."]}}